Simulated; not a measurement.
{"formula": "RbAuC2", "space_group": "P4/mmm", "property": "electric field gradients and quadrupole couplings", "method": {"name": "r²SCAN", "program": "dft", "known_error": "These runs use's own PAW data, which differ from the ground state's."}, "notes": ["The gradients are for atoms at rest. Vzz is the tensor's principal value of largest size. A coupling is the size of eQVzz/h, for the isotope's tabulated quadrupole moment Q (Stone, IAEA, INDC(NDS)-0833, 2021).", "Spin–orbit coupling is left out, which can move the gradients at and beside Au. In our tests it moved some heavy elements' by next to nothing, and Bi's in Bi₂Se₃ by over half.", "The remaining notes are on the crystal's structure and ground state.", "In an intermetallic compound, boride, carbide or silicide of a transition metal, the gap in r²SCAN can be too wide as well as too narrow.", "With spin–orbit coupling a gap in r²SCAN is usually too narrow, so it needn't be nearer the real one than the gap without."], "values": {"sites": {"Rb": {"Vzz_1e21_V_per_m2": 8.05, "asymmetry": 0.0, "isotope": "87Rb", "quadrupole_coupling_size_MHz": 26.0, "highest_NQR_line_MHz": 13.0}, "Au": {"Vzz_1e21_V_per_m2": -101, "asymmetry": 0.0, "Vzz_axis": "along c (towards a neighbouring C)", "isotope": "197Au", "quadrupole_coupling_size_MHz": 1339, "highest_NQR_line_MHz": 670}, "C": {"Vzz_1e21_V_per_m2": -4.44, "asymmetry": 0.0}}}, "structure": {"cell": {"a": 4.493, "c": 5.191}, "sites": [["Rb", "1a", 0, 0, 0], ["Au", "1d", 0.5, 0.5, 0.5], ["C", "2h", 0.5, 0.5, 0.1194]], "relaxed_in": "r²SCAN", "starting_structure": "a calculated one from the Materials Project"}, "ground_state": {"method": "r²SCAN", "program": "dft", "energy_above_hull_meV_per_atom": 309, "magnetic_order": "none"}, "notes_on_the_results": {"notes": ["By Löwdin's projections in the DFT code, Au's d orbitals hold 9.52 electrons, and dxy + dx²−y² − (dxz + dyz)/2 − dz² is +0.39, with z along the axis of Vzz. These counts move charge from anions to cations, so they compare only between sites with like neighbours, and to about 0.03 electron. A positive imbalance makes Vzz more positive, but uneven p orbitals, which aren't counted, often outweigh it.", "The gradient at Au is less sure than the known error says. Those of linear gold(I) were 11 to 38% too small, and those of square-planar gold(III) up to 1.9 mm/s off, most of all where the measured one is near zero."]}, "run_times": {"this_property": ["r²SCAN single point with electric field gradients (4 atoms, 360 k-points): 11 s on 4 vCPUs (Intel Xeon).", "r²SCAN single point (4 atoms, 360 k-points): 6 s on 4 vCPUs (AMD EPYC).", "Together these used 68 vCPU-seconds."]}}